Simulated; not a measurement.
{"formula": "Au2BiSb2", "space_group": "R-3m", "property": "Bader charges", "method": {"name": "r²SCAN+rVV10, with Bader's analysis of the density", "program": "our DFT code", "known_error": "In our tests on over 100 crystals, our DFT code's and VASP's mean charges of an element differed by 0.01 e in the median, and by about 0.3 e at most, in perchlorates, where our DFT code's match a calculation with all the electrons."}, "notes": ["A Bader charge is not an oxidation state: in a salt it's usually smaller, and in an alloy it also counts how the atoms share the space.", "Our own script averages the atoms' charges, and gives any maximum of the density on a bond between two like atoms of a non-metal or metalloid to those atoms.", "Electrons between the atoms, as in an electride, count as an atom's unless the density has a maximum there.", "The values leave out spin–orbit coupling."], "values": {"mean_charges_e": {"Au": -0.67, "Bi": 0.61, "Sb": 0.37}, "mean_basin_volumes_Å3": {"Au": 26.6, "Bi": 25.4, "Sb": 28.5}}, "structure": {"cell": {"a": 4.409, "c": 24.145}, "sites": [["Au", "6c", 0, 0, 0.2624], ["Bi", "3a", 0, 0, 0], ["Sb", "6c", 0, 0, 0.441]], "relaxed_in": "r²SCAN+rVV10", "starting_structure": "a calculated one from the Alexandria database"}, "ground_state": {"method": "r²SCAN+rVV10", "program": "our DFT code", "energy_above_hull_meV_per_atom": 60, "magnetic_order": "none"}, "run_times": {"this_property": ["Our DFT code, r²SCAN+rVV10 single point with Bader charges (5 atoms, 864 k-points): 22 s on 4 vCPUs (AMD EPYC)."]}}